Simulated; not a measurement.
{"formula": "Sr3Mg2Bi4", "space_group": "C2/m", "property": "optical response and colour of a metal", "method": {"name": "r²SCAN+rVV10", "program": "dft", "known_error": "In our tests on 21 metals, its reflectance near 633 nm missed the measured one by 4 percentage points in the median, but by 19 to 28 in copper, TiN and AuAl₂, and in an earlier test by 38 in VN."}, "notes": ["The spectrum is that of independent particles, without local fields or spin–orbit coupling. The free electrons' damping isn't calculated, but taken as 0.1 eV. The transitions between bands are smeared by 0.1 eV, and their lifetimes, which would smooth peaks and dips, are left out.", "A reflectance is a flat surface's at normal incidence, and the colour is that of its mirror reflection in daylight. They and ε are means over polarisations. The film is free-standing and has that mean ε, and the sunlight is AM1.5G. The sphere is far smaller than the wavelength, and a value for a range is a mean over photon energy.", "The lowest plasmon is taken as the first energy at which ε₁ rises through zero with an ε₂ under 2, or under 5 if that zero is sharp. The strongest peak of energy loss can lie far higher. Over 8 eV ε₁ often grazes zero, so the plasmon can be many eV wide, and another zero could have counted. Its energy hasn't been tested against measurement."], "structure": {"cell": {"a": 17.382, "b": 4.798, "c": 7.758, "beta": 112.01}, "sites": [["Sr", "2a", 0, 0, 0], ["Sr", "4i", 0.1379, 0, 0.5753], ["Mg", "4i", 0.3242, 0, 0.0195], ["Bi", "4i", 0.2097, 0, 0.2175], ["Bi", "4i", 0.4987, 0, 0.3028]], "relaxed_in": "r²SCAN+rVV10", "starting_structure": "a calculated one from the Alexandria database"}, "values": {"unscreened_plasma_energy_of_free_electrons_eV": 1.62, "least_unscreened_plasma_energy_over_polarisations_eV": 0.81, "polarisation_of_plasmon_and_onset": "in the direction in which the crystal conducts best", "lowest_plasmon_eV": 11.24, "interband_onset_eV": null, "reflectance_percent": {"450 nm": 45, "550 nm": 40, "633 nm": 36, "650 nm": 36}, "permittivity_at_633_nm": {"ε1": 15, "ε2": 5.1}, "interband_ε2": {"0.5 eV": 2.9, "0.75 eV": 2.3, "1 eV": 2.0, "1.25 eV": 2.3, "1.5 eV": 2.9, "2 eV": 5.6, "3 eV": 18, "5 eV": 6.4}, "colour_CIELAB": {"L*": 69, "a*": 0, "b*": -6, "C*": 6}, "sunlight_absorbed_by_an_opaque_piece_percent": 65, "daylight_through_a_10_nm_film_percent": 36, "width_of_hyperbolic_range_eV": 0.17, "absorption_of_a_small_sphere_in_water_um2_per_um3": {"400 to 700 nm": 6.3, "700 to 1350 nm": 1.8}, "mean_interband_ε2_from_800_to_2500_nm": 2.3}, "ground_state": {"method": "r²SCAN+rVV10", "program": "dft", "energy_above_hull_meV_per_atom": 25, "magnetic_order": "none"}, "notes_on_the_results": {"notes": ["The free electrons' plasma energy is 1.62 eV (2.2 along c, 1.6 along b and 0.8 perpendicular to the bc plane). The plasmon is given for light polarised in the direction in which the crystal conducts best. That polarisation's ε₁ first rises through zero at 0.66 eV, but with an ε₂ of 4.3 that is too damped to count as a plasmon. With such a loss a zero counts only if its width is under a fifth of its energy, and this one's width is 0.21 eV, which depends on the assumed damping. The lowest zero that is sharp, or has little loss, is the plasmon at 11.24 eV.", "Up to 8 eV, the mean ε₂ of the transitions between bands has a local peak of 19 at 3.1 eV. For light polarised in the direction in which the crystal conducts best, the ε₂ of the transitions between bands is already over 1 at 0.3 eV, the lowest energy that is looked at, so no onset is given. A clear window, in which it stays under 1 just above the plasmon, is looked for only where the plasmon lies under 5 eV.", "At 633 nm, depending on the polarisation, the reflectance runs from 32 to 40%, a contrast of 8 points.", "Between 0.5 and 5 eV, a small sphere of it in water absorbs with its most prominent peak at 0.54 eV, where its cross-section for each volume is 7.3 μm² per μm³ and ε is −2.0 + 3.6i for the polarisation that absorbs most. By 5 eV that cross-section has risen further, to 83. The sphere's plasmon needs ε₁ near −3.5 and a small ε₂.", "From 0.38 eV to 0.55 eV the crystal is hyperbolic: ε₁ is negative for one polarisation and positive for another, and in both larger in size than ε₂. The loss matters least at 0.43 eV, where ε is −18 + 11i at 4° from c and 6.7 + 3.8i nearly perpendicular to the bc plane. Its lower end is set by the positive ε₁, and just beyond it ε is 5.1 + 5.1i nearly perpendicular to the bc plane. Its upper end is set by the negative ε₁, and just beyond it ε is −5.4 + 5.7i at 4° from c."]}, "run_times": {"this_property": ["r²SCAN+rVV10 single point with independent-particle optics (9 atoms, 192 k-points, 96-point k-mesh for the optics, 151 bands, k·p interpolation between the k-points): 45 s on 16 vCPUs (AMD EPYC)."]}}